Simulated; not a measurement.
{"formula": "Bi2Mg4O9", "space_group": "P-3c1", "property": "point defect", "of": {"defect": "Mg on Bi's site"}, "method": {"name": "r²SCAN supercell at one k-point, searched from several starting structures in PBEsol, corrected for its size, and set against HSE06's band edges", "program": "VASP 6.6.1, with our DFT code for the band edges and the permittivity, and pydefect 0.10.1 for the correction", "known_error": "This sort of defect wasn't checked systematically, but donors' levels deeper than 0.1 eV were 0.4 eV from measured ones on average, and anion vacancies' 0.6 eV; formation energies were 0.5 eV off for Schottky and Frenkel pairs, nearly all in halides, and a like calculation of neutral oxygen vacancies was 0.8 eV off."}, "notes": ["Charges from +3 to −3 were calculated, in a supercell of 120 atoms whose images lie 10.6 Å apart. There, at one mean-value k-point, away from Γ, VASP relaxed 30 defect structures with PBEsol, and then, with r²SCAN, the best at each charge that the defect held. A relaxation stops, often at its first step in the second functional, once it is predicted to gain under 4 meV more in the first or 8 meV in the second, and that gain is counted. One that runs out of steps may have up to 50 meV left. The size correction (after Kumagai and Oba) uses a static permittivity of 9.8 to 13.7 by axis.", "Each charge's spin was chosen at a k-point that splits degenerate levels, and in PBEsol unless another came close there, so a higher one may be the true one. Only the nearest neighbours are listed, so longer bonds may be left out.", "The remaining notes are on the crystal's structure and ground state.", "The gap in r²SCAN is typically 20 to 30% too narrow, by our tests."], "caution": "Some of these results are doubtful; see the notes after them.", "values": {"stable_charges": null, "transition_levels": null, "formation_energy_with_fermi_level_at_valence_band_top_eV": null, "formation_energy_with_fermi_level_in_mid_gap_eV": null}, "structure": {"cell": {"a": 5.287, "c": 14.23}, "sites": [["Bi", "4c", 0, 0, 0.1406], ["Mg", "4d", "1/3", "2/3", 0.0166], ["Mg", "4d", "1/3", "2/3", 0.3124], ["O", "6f", 0.2966, 0, 0.25], ["O", "12g", 0.0298, 0.3704, 0.9163]], "relaxed_in": "r²SCAN", "starting_structure": "a calculated one from the Alexandria database"}, "ground_state": {"method": "r²SCAN", "program": "our DFT code", "energy_above_hull_meV_per_atom": 0, "magnetic_order": "none"}, "notes_on_the_results": {"notes": ["The band edges are HSE06's, by our DFT code, 2.8 eV apart. Aligned by the mean electrostatic potential, HSE06's valence-band top lies 0.82 eV below r²SCAN's, and its conduction-band bottom 0.22 eV above r²SCAN's, whose gap is 1.81 eV with the supercell's settings. These values leave out spin–orbit coupling, which widens the ground state's gap by 0.04 eV. Unless it is said below, a deep level stays put while those edges move, so its depth changes by that edge's shift.", "The defect's levels aren't settled, since at a charge of 0 a run didn't finish or didn't settle.", "The study goes on without counting those runs of the defect, so none of the numbers below is settled. As the Fermi level rises through the gap, the defect's charge goes from +2 to 0, then −1, then −2, then −3. (+2/0) lies 0.82 eV above the valence-band top and 2.03 eV below the conduction-band bottom. It takes more than one electron at once (negative U), and there the charge +1 lies 0.31 eV higher. (0/−1) lies 1.80 eV above the valence-band top and 1.05 eV below the conduction-band bottom. (−1/−2) lies 2.26 eV above the valence-band top and 0.59 eV below the conduction-band bottom. (−2/−3) lies 2.65 eV above the valence-band top and 0.20 eV below the conduction-band bottom.", "At a charge of −3, it has 6 O at 2.02 to 2.32 Å, where Bi had 6 O at 2.05 to 2.21 Å. At a charge of −2, with one unpaired electron and 83% of the atoms' spin on three O, it has 6 O at 2.02 to 2.22 Å, where Bi had 6 O at 2.05 to 2.21 Å. At a charge of −1, with two unpaired electrons and 84% of the atoms' spin on three O, it has 6 O at 2.04 to 2.16 Å, where Bi had 6 O at 2.05 to 2.21 Å. At a charge of 0, with three unpaired electrons and 78% of the atoms' spin on three O, it has 6 O at 2.02 to 2.11 Å, where Bi had 6 O at 2.05 to 2.21 Å. At a charge of +2, with three unpaired electrons and 73% of the atoms' spin on four O, it has 5 O at 1.92 to 2.25 Å, where Bi had 6 O at 2.05 to 2.21 Å (of which 1 O is now 2.81 Å away), and lies 0.7 Å off the site, and one O atom has moved 1.7 Å off its site, and two O have formed a bond of 1.33 Å.", "Formation energy, not settled: 3.93 eV with the Fermi level in mid-gap (2.29 eV at the valence-band top and 2.09 eV at the conduction-band bottom), with chemical potentials, counted from the elements at 0 K, of −5.83 eV for Mg and −3.09 eV for Bi, in equilibrium with solid MgO from the Materials Project and solid Bi₄O₇ from the Materials Project. By these energies the crystal can't form from O₂ at 1000 K and 1 bar (−1.10 eV for O), so the growth that needs the least of that gas is taken, whether or not it is the best.", "At a charge of −1 the defect can capture a hole from the valence-band top, which frees 1.80 eV. Its luminescence isn't settled, since its levels aren't, so these numbers are only for information. The atoms then move, by 1.7 amu^½ Å in mass-weighted distance, and give 0.56 eV to phonons, so the emission peaks at 1.24 eV. Of that relaxation, 0.20 eV is the correction for the cell's size, mostly for the ions' polarisation beyond it. The motion and its forces are only those within the cell. By the forces that set off that motion, the phonons' mean energy is 50 meV, and so the Huang–Rhys factor is 11. That makes the band 0.40 eV wide at half its height in the cold, and 0.46 eV at 300 K. The two states' parabolas cross 0.68 eV up, which is the classical barrier to capture without light. Any error in HSE06's gap passes into these energies.", "At a charge of 0 at least one starting structure didn't settle, or rearranged the whole cell, and is left out. That near the conduction-band bottom, and at so high a charge, (−2/−3) may not lie in the gap at all, given the error of the correction for the cell's size."]}, "run_times": {"this_property": ["Our DFT code, HSE06 single point with band energies (30 atoms, 36 k-points, bands at 1 k-point): 78 s on 16 vCPUs (AMD EPYC).", "Our DFT code, r²SCAN single point with band energies (30 atoms, 72 k-points, bands at 4 k-points): 20 s on 4 vCPUs (AMD EPYC).", "Our DFT code, r²SCAN DFPT Γ-point phonons, permittivity and Born charges with their ground state (30 atoms, 50 k-points, further k-points of its own for the field's response): 2.0 min on 16 vCPUs (AMD EPYC).", "pydefect, finite-size charge corrections, 41 runs: 2 to 14 s each on 4 vCPUs, summing to 2.3 min.", "Its runs, timed or not, include those on the perfect crystal, and any on an element, but not those behind its hull of competing phases."]}}